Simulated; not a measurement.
{"formula": "NH4NaMnP2O7·3H2O", "space_group": "Cc", "property": "surface energy and band edges", "of": {"face": "(0 2 1)", "terminations": ["H, with HO (out of NHO) at 0.20 Å, Na (out of NaP) at 0.40 Å, O at 0.50 Å, NHO (out of NH2O) at 1.11 Å, H4O (out of H4O2) at 1.57 Å and O at 1.80 Å beneath it as cut", "O (out of H4O2), with H (out of NH2O) at 0.41 Å, O at 0.59 Å, P (out of NaP) at 1.11 Å, N (out of NHO) at 1.43 Å and H3O at 1.63 Å beneath it as cut"]}, "method": {"name": "r²SCAN+U (U = 1.7 eV on Mn) on a slab", "program": "dft"}, "notes": ["The cut isn't flat, but goes round some atoms.", "The slab's two sides differ, so its energy and stress are their means, and any pair of numbers is in the order of the terminations.", "With a U, the d or f electrons at a face may have several states, and no other was sought.", "The slab is bare and stoichiometric. A learned potential (PET-OMat) chose its cut.", "The remaining notes are on the crystal's structure and ground state.", "In our tests on oxides of divalent Mn or Ni, the gap in r²SCAN with a U was mostly too narrow, by up to 1.8 eV.", "r²SCAN+U can choose the wrong magnetic order, or give one to a crystal that really has none."], "caution": "Some of these results are doubtful; see the notes after them.", "structure": {"cell": {"a": 10.067, "b": 16.268, "c": 5.575, "beta": 103.93}, "sites": [["Na", "4a", 0.0053, 0.0606, 0.0015], ["Mn", "4a", 0.0378, 0.2569, 0.7725], ["P", "4a", 0.3312, 0.3727, 0.9028], ["P", "4a", 0.3508, 0.2123, 0.6939], ["O", "4a", 0.1506, 0.1811, 0.0989], ["O", "4a", 0.1553, 0.0375, 0.7353], ["O", "4a", 0.1764, 0.3605, 0.8579], ["O", "4a", 0.1958, 0.2023, 0.5991], ["O", "4a", 0.3646, 0.4559, 0.8134], ["O", "4a", 0.3819, 0.3096, 0.7132], ["O", "4a", 0.405, 0.038, 0.2492], ["O", "4a", 0.403, 0.177, 0.9538], ["O", "4a", 0.4085, 0.3488, 0.1619], ["O", "4a", 0.4285, 0.1806, 0.5111], ["N", "4a", 0.1418, 0.4356, 0.3189], ["H", "4a", 0.0552, 0.4724, 0.2898], ["H", "4a", 0.1476, 0.4018, 0.4763], ["H", "4a", 0.1355, 0.3971, 0.1696], ["H", "4a", 0.1581, 0.0915, 0.6617], ["H", "4a", 0.1591, 0.1949, 0.2738], ["H", "4a", 0.2441, 0.1757, 0.08], ["H", "4a", 0.2279, 0.4728, 0.3381], ["H", "4a", 0.2429, 0.0119, 0.7349], ["H", "4a", 0.3958, 0.0691, 0.0966], ["H", "4a", 0.4133, 0.0831, 0.3698]], "relaxed_in": "r²SCAN+U (U = 1.7 eV on Mn)", "starting_structure": "a measured one from the Crystallography Open Database", "slab": {"atoms": 250, "thickness_A": 22.5, "surface_cell": {"a": 10.07, "b": 10.44, "gamma": 69.3}}}, "values": {"mean_surface_energy_J_per_m2": null, "ionisation_energy_eV": null, "electron_affinity_eV": null}, "ground_state": {"method": "r²SCAN+U", "program": "dft", "energy_above_hull_meV_per_atom": 0, "magnetic_order": "antiferromagnetic"}, "notes_on_the_results": {"notes": ["As cut, the slab has an electric field inside, from a polar cut or from charge that passes between its sides, and it wasn't relaxed. Another termination of this face needn't have one. Such a field tilts a slab's levels, and makes its energy depend on its thickness. So its figures are unreliable, and none is given as a value.", "The cut breaks 5.1 Na–O (2.39 to 2.85 Å) and 4.1 Mn–O (2.15 to 2.26 Å) bonds per nm², besides 8.1 H···O (1.76 to 2.18 Å) hydrogen bonds, for the two new faces together."], "on_the_method": {"known_error": "None applies, since it gives no value."}}, "run_times": {"this_property": ["The learned potential PET-OMat, first guess at the structure, which DFT may not use (50 atoms): 18 s on 4 vCPUs (Intel Xeon).", "The learned potential PET-OMat, screening and relaxations of candidate slabs, 10 runs: from 7 s (at most 96 atoms) to 39 min (at most 200 atoms, 13 faces) on 16 vCPUs, summing to 87 min.", "r²SCAN+U relaxation in a fixed cell, 2 runs (6 k-points, spin-polarised, cell with vacuum, 10 steps): 89 s (100 atoms) and 2.9 min (150 atoms) on 16 vCPUs (AMD EPYC).", "r²SCAN+U single point, 20 runs (spin-polarised): from 16 s (50 atoms, 24 k-points) to 14 min (150 atoms, 36 k-points, cell with vacuum) on 16 vCPUs, summing to 75 min.", "r²SCAN+U single point, 3 runs (250 atoms, spin-polarised, cell with vacuum): from 17 min to 25 min (both of those: 36 k-points) on 32 vCPUs, summing to 62 min.", "r²SCAN+U single point with band energies, 3 runs (spin-polarised): from 17 s (50 atoms, 16 k-points, bands at 1 k-point) to 3.5 min (150 atoms, 8 k-points, bands at 22 k-points, cell with vacuum) on 16 vCPUs (AMD EPYC), summing to 4.2 min.", "HSE06 single point, 2 runs (spin-polarised): 57 s (50 atoms, 16 k-points) and 3.5 min (100 atoms, 6 k-points, cell with vacuum) on 16 vCPUs (AMD EPYC).", "Together these used 80 vCPU-hours.", "These runs were for 7 cuts of its faces together."]}}